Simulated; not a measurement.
{"formula": "C15H14N2O2", "space_group": "P-1", "property": "refractive index and optical absorption", "method": {"name": "r²SCAN+rVV10 by independent particles, moved to HSE06's gap, without excitons, local fields, phonons or spin–orbit coupling", "program": "dft", "known_error": "In our tests on three crystals of molecules or rare-gas atoms the refractive index was 6 to 9% too high, partly because their relaxed cells are denser than the measured ones."}, "notes": ["Local fields, which are strong in a molecule or a molecular ion, would lower the index most along its bonds, and can halve the birefringence, though they hardly changed a carbonate's.", "The onsets rest on HSE06's gap, which is too narrow in such crystals, and leave out excitons, which lower a real edge and so take back much of that error, or reverse it. In our two tests, that gap lay 0.3 and 0.4 eV above the measured edge of absorption.", "The remaining notes are on the crystal's structure and ground state.", "In a crystal of molecules, the gap in r²SCAN+rVV10 was typically 35 to 45% narrower than by G₀W₀ in our tests."], "values": {"refractive_index_at_long_wavelengths": 1.75, "electronic_permittivity": 3.08, "refractive_index_at_589_nm": 1.8, "refractive_index_at_589_nm_by_polarisation": {"at 18° from b": 1.63, "at 40° from c": 1.82, "at 25° from a": 1.93}, "birefringence_at_long_wavelengths": 0.266, "birefringence_at_589_nm": 0.298, "abbe_number": 24, "onset_of_direct_absorption_at_1_per_μm_eV": 4.55, "onset_above_band_gap_eV": 0.13, "onset_of_direct_absorption_at_10_per_μm_eV": 4.73, "direct_absorption_at_589_nm_per_μm": 0, "efficiency_of_an_ideal_solar_cell_0.5_μm_thick_by_direct_absorption_percent": 0.0}, "structure": {"cell": {"a": 7.698, "b": 8.376, "c": 10.456, "alpha": 70.55, "beta": 83.23, "gamma": 73.96}, "sites": [["C", "2i", 0.0258, 0.2154, 0.3583], ["C", "2i", 0.0422, 0.2951, 0.0726], ["C", "2i", 0.0453, 0.2008, 0.7492], ["C", "2i", 0.11, 0.3445, 0.6733], ["C", "2i", 0.1188, 0.6624, 0.8575], ["C", "2i", 0.1284, 0.6994, 0.7169], ["C", "2i", 0.1537, 0.0616, 0.8445], ["C", "2i", 0.1898, 0.172, 0.2895], ["C", "2i", 0.197, 0.212, 0.1491], ["C", "2i", 0.2856, 0.3478, 0.6911], ["C", "2i", 0.3225, 0.6367, 0.675], ["C", "2i", 0.3286, 0.0653, 0.8619], ["C", "2i", 0.3962, 0.207, 0.7846], ["C", "2i", 0.402, 0.7844, 0.5829], ["C", "2i", 0.4181, 0.5599, 0.8124], ["H", "2i", 0.0197, 0.1846, 0.4678], ["H", "2i", 0.0475, 0.3242, 0.9635], ["H", "2i", 0.0242, 0.4532, 0.6009], ["H", "2i", 0.0913, 0.8007, 0.2656], ["H", "2i", 0.1015, 0.9516, 0.9053], ["H", "2i", 0.313, 0.1079, 0.3453], ["H", "2i", 0.3254, 0.1787, 0.0972], ["H", "2i", 0.3236, 0.5507, 1.0106], ["H", "2i", 0.3337, 0.8392, 0.4865], ["H", "2i", 0.3904, 0.5595, 0.4227], ["H", "2i", 0.4125, 0.9564, 0.9364], ["H", "2i", 0.3798, 0.8873, 0.6298], ["H", "2i", 0.4533, 0.2647, 0.4343], ["H", "2i", 0.4664, 0.7905, 0.2041], ["O", "2i", 0.2803, 0.5661, 0.4819], ["O", "2i", 0.4192, 0.5068, 0.1729], ["N", "2i", 0.2916, 0.5827, 0.9107], ["N", "2i", 0.3597, 0.493, 0.6131]], "relaxed_in": "r²SCAN+rVV10", "starting_structure": "a measured one from the Crystallography Open Database"}, "ground_state": {"method": "r²SCAN+rVV10", "program": "dft", "energy_above_hull_meV_per_atom": 228, "magnetic_order": "none"}, "notes_on_the_results": {"notes": ["Every transition is moved up by 0.90 eV, which makes the least direct gap 4.53 eV, as in HSE06. The band gap in HSE06 is 4.43 eV, and without phonons nothing is absorbed between the two.", "The transition across r²SCAN+rVV10's least direct gap, at Γ, is weak: its Kane energy 2|p|²/m is 0.09 eV, as a mean over polarisations. The first transition at that point whose mean Kane energy is 1 eV or more lies 0.93 eV higher.", "Some polarisation reaches 1 per μm at 4.53 eV, and at 4.76 eV all of them do, a spread of 0.23 eV. The first polarisation lies at 7° from c and the last at 11° from b, 73° apart.", "Up to 12 eV, the mean ε₂, smoothed by 0.1 eV, has a peak of 4.4 at 6.1 eV.", "The remaining notes are on the crystal's structure and ground state.", "Its volume ends 8% smaller than in the measured structure from which it began. The calculation leaves out thermal and zero-point expansion."]}, "run_times": {"this_property": ["HSE06 single point with band energies (66 atoms, 12 k-points, bands at 6 k-points): 25 s on 32 vCPUs (Intel Xeon).", "r²SCAN+rVV10 single point with independent-particle optics (66 atoms, 32 k-points, 249 bands, k·p interpolation between the k-points): 51 s on 16 vCPUs (AMD EPYC).", "r²SCAN+rVV10 single point with independent-particle optics (66 atoms, 32 k-points, 1 k-point for the optics, 97 empty bands): 30 s on 16 vCPUs (AMD EPYC).", "Together these used 35 vCPU-minutes."]}}